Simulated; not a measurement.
{"formula": "NaNpS2", "space_group": "I4_1/amd", "property": "relaxed structure and formation energy", "method": {"name": "r²SCAN", "program": "dft", "known_error": "On compounds of Pa to Cm in our tests, with or without rVV10, it missed over 50 measured formation enthalpies by 0.07 to 0.08 eV per atom and 147 volumes by 2.2% on average."}, "notes": ["A learned potential took the relaxation's first steps, and DFT finished it. No distortion of lower symmetry was looked for, except any that an order of spins or orbitals brings, so the crystal may be unstable against one.", "The values with spin–orbit coupling rest on a further run, with no atom moved and the spins started along c. All the others leave it out. With Pa to Cm we haven't tested the coupling's effect on the formation energy against measurement, and it can differ much between functionals and between programs.", "The hull is built from a list of measured and predicted phases of these elements, in the same method. Most of those were relaxed by a learned potential and then loosely by DFT, which in a few left the potential's cell as it was.", "In our tests the cohesive energies of Th to Cm missed by up to 1 eV per atom.", "The formation energy is relative to bcc Na, α-Np and orthorhombic S₈.", "A partly filled 5f shell has several states in r²SCAN, and a calculation can end in one that is up to 0.1 eV per atom above the lowest, with another gap and another ranking of the magnetic orders.", "The moments on neptunium are the spins alone, without the orbital moment, which opposes the spin and is usually as large or larger. The real moments on neptunium, and their order, may be quite different, or they may vanish.", "Neptunium has no stable isotope, so this crystal is radioactive.", "Its two gaps alone don't show whether spin–orbit coupling has inverted the bands.", "With spin–orbit coupling a gap in r²SCAN is usually too narrow, unless the bands are inverted, so it needn't be nearer the real one than the gap without.", "r²SCAN can choose the wrong magnetic order, or give one to a crystal that really has none."], "caution": "Some of these results are doubtful; see the notes after them.", "structure": {"origin_choice": 2, "cell": {"a": 5.67, "c": 11.869}, "sites": [["Na", "4a", 0, 0.75, 0.125], ["Np", "4b", 0, 0.25, 0.375], ["S", "8e", 0, 0.25, 0.1383]], "relaxed_in": "r²SCAN", "before_relaxation": {"source": "a calculated one from the Alexandria database", "left_out_as_compressed": true, "compared_with": "the relaxed cell, which is over 3% larger"}}, "values": {"formation_energy_eV_per_atom": -1.92, "energy_above_hull_meV_per_atom": 7, "cohesive_energy_eV_per_atom": 4.76, "band_gap_eV": 0.45, "gap_is_direct": true, "least_direct_gap_eV": 0.45, "density_g_per_cm3": 5.64, "volume_Å3_per_atom": 23.85, "magnetic_order": "ferromagnetic", "kind_of_order_is_decided_in_this_method": false, "net_moment_μB_per_formula_unit": 4.0, "formation_energy_with_spin_orbit_eV_per_atom": -1.87, "band_gap_with_spin_orbit_eV": 0.19, "dimensions_of_bonding": 3, "is_polar": false, "nearest_neighbours_Å": {"Np–S": 2.81, "Na–S": 2.84}, "neighbours": {"Na": "6 S (4 at 2.84 and 2 at 3.12 Å) [NaS₆ octahedron, uneven bonds, angles 87 to 93°]", "Np": "6 S (2 at 2.81 and 4 at 2.84 Å) [NpS₆ octahedron, angles 87 to 93°]", "S": "3 Np (1 at 2.81 and 2 at 2.84 Å) and 3 Na (2 at 2.84 and 1 at 3.12 Å)"}, "lowest_mixture_of_other_formulas": [{"formula": "NaNp2S3", "space_group": "Immm", "share_of_atoms": 0.5, "formation_energy_eV_per_atom": -1.936, "structure_is_from": "Alexandria"}, {"formula": "Na2NpS3", "space_group": "C2/m", "share_of_atoms": 0.5, "formation_energy_eV_per_atom": -1.746, "structure_is_by_analogy": true}], "energy_above_that_mixture_meV_per_atom": -79}, "notes_on_the_results": {"notes": ["Opposed spins lay about as low or lower in the rougher runs, and that order may not have been relaxed in the structure by which parallel spins then gained, so the kind of order isn't decided.", "Through its 6 S, Na shares edges with 4 Na and 8 Np, and corners with 4 Na (Na–S–Na 174°) and 2 Np. Through its 6 S, Np shares edges with 8 Na and 4 Np, and corners with 2 Na and 4 Np (Np–S–Np 174°).", "The crystal lies 7 meV per atom above another structure of this formula, one from OQMD in space group R-3m. That structure has a formation energy of −1.927 eV per atom and 24.2 Å³ per atom, and is listed with 4 atoms in its primitive cell. On its own mesh of k-points, that structure's gap is 1.0 eV in r²SCAN (a full calculation may find another magnetic order, and a gap that differs by about 1 eV).", "The gap depends on the magnetic order: on the k-points of the final runs in r²SCAN, an order with opposed spins at +16.7 meV per Np has a gap about 0.6 eV wider than the given order's.", "The band gap is direct, at Γ. Both edges of the gap belong to the majority spin. r²SCAN puts the filled 5f levels of neptunium too high and the empty ones too low, so the real gap may be much wider than r²SCAN's."]}, "run_times": {"relaxation_and_ground_state": ["The learned potential PET-OMat, first guess at the structure, which DFT may not use (8 atoms): 6 s on 4 vCPUs (AMD EPYC).", "r²SCAN single point, 4 runs (8 atoms, spin-polarised): from 29 s to 65 s (both of those: 200 k-points, light settings) on 4 vCPUs (Intel Xeon), summing to 2.8 min.", "r²SCAN single point, 10 runs (spin-polarised): from 20 s (8 atoms, 600 k-points) to 8.6 min (16 atoms, 120 k-points) on 16 vCPUs (Intel Xeon), summing to 17 min.", "r²SCAN relaxation, 4 runs (spin-polarised): from 32 s (8 atoms, 200 k-points, 6 steps) to 10 min (16 atoms, 120 k-points, 5 steps) on 16 vCPUs (Intel Xeon), summing to 23 min.", "r²SCAN relaxation, with its SCF unconverged (16 atoms, 48 k-points, spin-polarised): 1.7 min on 16 vCPUs (Intel Xeon).", "r²SCAN single point with band energies, 2 runs (8 atoms, 200 k-points, spin-polarised): 33 s (bands at 20 k-points) and 53 s (bands at 173 k-points) on 16 vCPUs (Intel Xeon).", "r²SCAN single point with band energies (8 atoms, 75 k-points, bands at 16 k-points, spin-polarised): 96 s on 4 vCPUs (Intel Xeon).", "r²SCAN+SOC single point with band energies, 2 runs (8 atoms, 75 k-points): 2.1 min (with a search for the band edges over many further k-points) and 2.4 min (bands at 16 k-points) on 16 vCPUs (Intel Xeon).", "Together these used 13 vCPU-hours."]}}